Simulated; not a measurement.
{"formula": "HfTi2Pd", "space_group": "P4mm", "property": "optical response and colour of a metal", "method": {"name": "r²SCAN", "program": "dft", "known_error": "In our tests on 21 metals, its reflectance near 633 nm missed the measured one by 4 percentage points in the median, but by 19 to 28 in copper, TiN and AuAl₂, and in an earlier test by 38 in VN."}, "notes": ["The spectrum is that of independent particles, without local fields or spin–orbit coupling. The free electrons' damping isn't calculated, but taken as 0.1 eV. The transitions between bands are smeared by 0.1 eV, and their lifetimes, which would smooth peaks and dips, are left out.", "A reflectance is a flat surface's at normal incidence, and the colour is that of its mirror reflection in daylight. They and ε are means over polarisations. The film is free-standing and has that mean ε, and the sunlight is AM1.5G. The sphere is far smaller than the wavelength, and a value for a range is a mean over photon energy.", "The lowest plasmon is taken as the first energy at which ε₁ rises through zero with an ε₂ under 2, or under 5 if that zero is sharp. The strongest peak of energy loss can lie far higher. Over 8 eV ε₁ often grazes zero, so the plasmon can be many eV wide, and another zero could have counted. Its energy hasn't been tested against measurement."], "structure": {"cell": {"a": 3.184, "c": 6.872}, "sites": [["Hf", "1a", 0, 0, 0], ["Ti", "1a", 0, 0, 0.4853], ["Ti", "1b", 0.5, 0.5, 0.7303], ["Pd", "1b", 0.5, 0.5, 0.2563]], "relaxed_in": "r²SCAN", "starting_structure": "a calculated one from the Alexandria database"}, "values": {"unscreened_plasma_energy_of_free_electrons_eV": 4.02, "least_unscreened_plasma_energy_over_polarisations_eV": 2.77, "polarisation_of_plasmon_and_onset": "across c", "lowest_plasmon_eV": 13.38, "interband_onset_eV": null, "reflectance_percent": {"450 nm": 49, "550 nm": 56, "633 nm": 62, "650 nm": 63}, "permittivity_at_633_nm": {"ε1": -7.9, "ε2": 19}, "interband_ε2": {"0.5 eV": 74, "0.75 eV": 58, "1 eV": 41, "1.25 eV": 43, "1.5 eV": 39, "2 eV": 18, "3 eV": 14, "5 eV": 9.2}, "plasmonic_quality_−ε1/ε2_at_633_nm": 0.41, "colour_CIELAB": {"L*": 80, "a*": 3, "b*": 6, "C*": 7}, "sunlight_absorbed_by_an_opaque_piece_percent": 38, "daylight_through_a_10_nm_film_percent": 27, "width_of_hyperbolic_range_eV": 0.0, "absorption_of_a_small_sphere_in_water_um2_per_um3": {"400 to 700 nm": 16, "700 to 1350 nm": 3.8}, "mean_interband_ε2_from_800_to_2500_nm": 49}, "ground_state": {"method": "r²SCAN", "program": "dft", "energy_above_hull_meV_per_atom": 55, "magnetic_order": "none"}, "notes_on_the_results": {"notes": ["The free electrons' plasma energy is 4.02 eV (4.5 across c and 2.8 along c). The plasmon is given for light polarised across c, where the crystal conducts best. That polarisation's ε₁ first rises through zero at 1.06 eV, but with an ε₂ of 46 that is too damped to count as a plasmon. The lowest zero that is sharp, or has little loss, is the plasmon at 13.38 eV.", "For light polarised across c, the ε₂ of the transitions between bands is already over 1 at 0.3 eV, the lowest energy that is looked at, so no onset is given. A clear window, in which it stays under 1 just above the plasmon, is looked for only where the plasmon lies under 5 eV.", "At 633 nm, depending on the polarisation, it reflects 65% across c and 57% along c, a contrast of 8 points.", "The absorption of a small sphere of it in water has no strong, clear peak between 0.5 and 5 eV, but rises to 56 μm² per μm³ by 5 eV. The sphere's plasmon needs ε₁ near −3.5 and a small ε₂.", "From 2.12 eV to 2.87 eV, ε₁ is negative for one polarisation and positive for another, and that is the widest of several such stretches. But to count as hyperbolic it has to be larger in size than ε₂ in both, and no such range is 0.05 eV wide. Within that stretch it comes nearest at 2.44 eV, where ε is −2.9 + 13i across c and 2.2 + 18i along c."]}, "run_times": {"this_property": ["r²SCAN single point with independent-particle optics (4 atoms, 800 k-points, 400-point k-mesh for the optics, 78 bands, k·p interpolation between the k-points): 43 s on 4 vCPUs (Intel Xeon)."]}}